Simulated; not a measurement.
{"formula": "La5In2Si2", "space_group": "Cmce", "property": "orbital make-up of the electronic states", "method": {"name": "r²SCAN, with Löwdin's projections of the states", "program": "our DFT code", "known_error": "In our tests on 61 crystals, our DFT code and VASP agreed within 0.05 eV on a centre and 1 point on a share nine times in ten, but another choice of orbitals often changes a share by 10 to 60% of itself, and typically moves a centre by 0.1 eV, or by 0.3 for an early metal's d and 0.7 for a metal's p."}, "notes": ["Our DFT code projects the states on free atoms' orbitals, made orthogonal by Löwdin's method, and our own script averages over energy, so counts and shares are approximate.", "A shell's centre is the mean energy of the middle 80% of its filled states, over all its element's atoms, and its marks are the means around their 10% and 90% points. Its count includes its share of the bonds, so a formally empty shell has one too.", "Energies are from the Fermi level, and states are counted down to −12 eV, or −17 for La 5d, In 5s, In 5p and Si 3p. A shell may have gaps between its marks, so its centre is a mean and needn't be a level. Weight in a distant band can pull a mark far out, and the centre too.", "Densities of states are of both spins, and are converged to about 5%, except beside narrow peaks and in dips. Those at the Fermi level are averaged over about 0.1 eV, so beside a steep edge they take in its tail.", "The rest of the states lies in shells that aren't named, such as most elements' outer s, or in no orbital, as between the atoms. Most metals' empty p shells aren't projected on, so their neighbours' counts and shares take in part of that weight.", "The d shell of La is wide enough to take in part of the neighbours' states, so its weight in the filled states and at the Fermi level can be too high.", "The f shell of La is empty in the free atom, so its count is mixed in from other states, and its weight in the filled states and at the Fermi level depends much on the projection.", "These states are calculated without spin–orbit coupling, which would split In 5p.", "The remaining notes are on the crystal's structure and ground state.", "r²SCAN can give a metal moments that are too large, or that the real one lacks, and can choose the wrong order."], "structure": {"cell": {"a": 16.592, "b": 8.081, "c": 8.176}, "sites": [["La", "4a", 0, 0, 0], ["La", "16g", 0.1276, 0.191, 0.3188], ["In", "8d", 0.2203, 0, 0], ["Si", "8f", 0, 0.1056, 0.6092]], "relaxed_in": "r²SCAN", "starting_structure": "a calculated one from the Alexandria database"}, "values": {"filled_shells": {"La 5d": {"electrons_per_atom": 2.1, "centre_eV": -1.58, "lower_mark_eV": -5.3, "upper_mark_eV": -0.2}, "La 4f": {"electrons_per_atom": 0.1, "centre_eV": -1.08, "lower_mark_eV": -3.7, "upper_mark_eV": -0.1}, "In 5s": {"electrons_per_atom": 1.3, "centre_eV": -5.18, "lower_mark_eV": -5.8, "upper_mark_eV": -3.8}, "In 5p": {"electrons_per_atom": 2.0, "centre_eV": -1.1, "lower_mark_eV": -2.6, "upper_mark_eV": -0.3}, "Si 3p": {"electrons_per_atom": 2.9, "centre_eV": -2.02, "lower_mark_eV": -3.9, "upper_mark_eV": -0.8}}, "states_at_the_fermi_level_per_eV_per_atom": 0.89, "mean_states_per_eV_per_atom_in_ranges_from_the_fermi_level": {"−1.5 to 0 eV": 0.92, "−0.3 to 0 eV": 0.77, "0 to 0.3 eV": 1.03, "0 to 1.5 eV": 0.91}, "shares_at_the_fermi_level_percent": {"La 5d": 66, "In 5p": 18, "La 4f": 6, "Si 3p": 4, "In 5s": 1, "the rest": 5}, "states_at_the_fermi_level_per_eV_per_atom_of_its_element": {"La 5d": 1.07, "La 4f": 0.1, "In 5s": 0.037, "In 5p": 0.71, "Si 3p": 0.17}}, "ground_state": {"method": "r²SCAN", "program": "our DFT code", "energy_above_hull_meV_per_atom": 56, "magnetic_order": "antiferromagnetic"}, "notes_on_the_results": {"notes": ["Within 1.5 eV of the Fermi level the density of states, per eV and atom and averaged over about 0.1 eV, is highest (1.45) at the upper end of that range. Within 1.5 eV of the Fermi level it is lowest (0.65) at +0.95 eV."]}, "run_times": {"this_property": ["Our DFT code, r²SCAN single point with density of states (36 atoms, 75 k-points, 256-point k-mesh for the density of states, spin-polarised): 8.1 min on 16 vCPUs (AMD EPYC)."]}}